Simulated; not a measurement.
{"formula": "C16H13N3O5", "space_group": "P2_1", "property": "spin–orbit splittings at the band edges", "method": {"name": "r²SCAN with spin–orbit coupling", "program": "dft", "known_error": "In our tests on 11 semiconductors with no atom heavier than tellurium, r²SCAN's split-off energies were typically 5% under the measured ones (in Carrier and Wei, arXiv:cond-mat/0403409), while its gaps are usually too narrow, and its spin splittings have had only one test against measurement (Sakano et al., arXiv:1205.3005)."}, "notes": ["The bands, and so the gap, were made self-consistent with spin–orbit coupling, with no atom moved.", "Coordinates of k are in the reciprocal axes of the conventional cell.", "The remaining notes are on the crystal's structure and ground state.", "In a crystal of molecules, the gap in r²SCAN+rVV10 was typically 35 to 45% narrower than by G₀W₀ in our tests."], "values": {"r²SCAN_gap_without_the_coupling_eV": 2.26, "r²SCAN_gap_with_the_coupling_eV": 2.26, "valence_top_at": "zone-boundary point k = (0.5, 0, 0)", "conduction_bottom_at": "zone-boundary point k = (0.5, 0, 0)", "valence_spin_splitting_meV": 0, "valence_spin_splitting_coefficient_α_eV_Å": "under 0.05", "conduction_spin_splitting_meV": 0, "conduction_spin_splitting_coefficient_α_eV_Å": "under 0.05"}, "structure": {"cell": {"a": 7.067, "b": 9.24, "c": 10.777, "beta": 91.15}, "sites": [["C", "2a", 0.0401, 0, 0.363], ["C", "2a", 0.0561, 0.6272, 0.6995], ["C", "2a", 0.0732, 0.6381, 0.8286], ["C", "2a", 0.1311, 0.7385, 0.628], ["C", "2a", 0.1627, 0.756, 0.8845], ["C", "2a", 0.2214, 0.8566, 0.6835], ["C", "2a", 0.2329, 0.9575, 0.3124], ["C", "2a", 0.2377, 0.8659, 0.8119], ["C", "2a", 0.2375, 0.4294, 0.191], ["C", "2a", 0.2646, 0.4109, 0.0644], ["C", "2a", 0.2872, 0.3223, 0.274], ["C", "2a", 0.34, 0.2836, 0.0247], ["C", "2a", 0.3815, 0.1631, 0.1064], ["C", "2a", 0.3904, 0.0733, 0.3222], ["C", "2a", 0.4155, 0.1272, 0.4477], ["C", "2a", 0.4269, 0.1691, 0.5533], ["H", "2a", 0.0127, 0.5539, 0.8859], ["H", "2a", 0.0509, 0.4044, 0.6474], ["H", "2a", 0.0526, 0.022, 0.4624], ["H", "2a", 0.1184, 0.7318, 0.5277], ["H", "2a", 0.1741, 0.7621, 0.9849], ["H", "2a", 0.2214, 0.9228, 0.2159], ["H", "2a", 0.2343, 0.497, -0.0005], ["H", "2a", 0.2721, 0.3362, 0.373], ["H", "2a", 0.2854, 0.8637, 0.3645], ["H", "2a", 0.2785, 0.9414, 0.6258], ["H", "2a", 0.3081, 0.9572, 0.856], ["H", "2a", 0.438, 0.203, 0.6481], ["H", "2a", 0.4779, 0.5245, 0.7096], ["O", "2a", 0.0749, 0.6405, 0.1605], ["O", "2a", 0.1553, 0.581, 0.3492], ["O", "2a", 0.283, 0.3424, 0.8208], ["O", "2a", 0.4301, 0.0417, 0.0769], ["O", "2a", 0.4931, 0.6889, 0.1375], ["N", "2a", 0.151, 0.5596, 0.2367], ["N", "2a", 0.353, 0.1959, 0.234], ["N", "2a", 0.3783, 0.2699, 0.8939]], "relaxed_in": "r²SCAN+rVV10", "starting_structure": "a measured one from the Crystallography Open Database"}, "ground_state": {"method": "r²SCAN+rVV10", "program": "dft", "energy_above_hull_meV_per_atom": 459, "magnetic_order": "none"}, "notes_on_the_results": {"notes": ["Without the coupling, neither edge is a threefold level that lies clear of the other bands, so no split-off energy is given.", "Spins at the valence edge: the band's two branches lie within 1 meV of each other. Near the zone-boundary point k = (0.5, 0, 0) they have no splitting that is linear in k, or one with a coefficient under 0.05 eV Å.", "Spins at the conduction edge: the band's two branches lie within 1 meV of each other. Near the zone-boundary point k = (0.5, 0, 0) they have no splitting that is linear in k, or one with a coefficient under 0.05 eV Å.", "The remaining notes are on the crystal's structure and ground state.", "Its volume ends 5% smaller than in the measured structure from which it began. The calculation leaves out thermal and zero-point expansion."]}, "run_times": {"this_property": ["r²SCAN single point, 2 runs (74 atoms): 12 s (16 k-points) and 23 s (60 k-points) on 16 vCPUs (AMD EPYC).", "r²SCAN single point with band energies, 2 runs (74 atoms, 16 k-points): 27 s (bands at 25 k-points) and 32 s (bands at 48 k-points) on 16 vCPUs (AMD EPYC).", "r²SCAN+SOC single point with band energies (74 atoms, 16 k-points, with a search for the band edges over many further k-points): 3.9 min on 16 vCPUs (Intel Xeon).", "Together these used 87 vCPU-minutes."]}}